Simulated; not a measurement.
{"material": "amorphous ZrO₂", "defect": "interstitial H", "method": "These results are calculated by density functional theory, in the hybrid HSE06 unless a key names another functional. The film is modelled by 6 periodic cells, with no surface, which were chosen from 12 for a low energy and a wide gap. First the learned potential PET-MAD-S 1.6 quenched them from the melt at about 70 K/ps, with springs to keep hot anions from pairing. r²SCAN then aged each by keeping whichever of over 100 local disturbances lowered it, and r²SCAN+rVV10 relaxed it to zero stress. Plain r²SCAN then relaxed its atoms once more. Each site is a random hollow of a cell. The film only relaxes about the defect, and isn't melted or annealed with it, so an impurity that was there during growth may be bonded otherwise. The search can move the defect by a bond or more, and to another place at each charge. Our plane-wave PAW DFT code relaxed each charge at fixed volume and spin, first in r²SCAN (500 eV) from distorted starts and from the neighbouring charges' structures, and then in HSE06 (450 eV) from the best of those, at Γ. Spin–orbit coupling and zero-point motion are left out. Charged cells have Kumagai and Oba's correction, and vertical levels that of Gake et al., both in our own code, with the film's dielectric constants from perturbation theory in r²SCAN, at Γ in one to three of its cells.", "known_error": "In our tests, mostly on vacancies, H and main-group guests in oxides and nitrides, a site's thermodynamic level in HSE06 moved by 0.05 eV in VASP at the same structures (root mean square), by 0.2 in a cell four times as large, and by 0.2 with 60% more starts, which moved a mean of six sites by 0.1. Most hardly moved, and a few by 1 eV or more. Those starts moved HSE06's vertical levels by 0.4 eV, and formation energies in both HSE06 and r²SCAN by 0.2, apart from two sites in Si₃N₄. Where we compared them, HSE06's gaps of such cells lay from about 1.5 eV under measured ones (SiO₂ and AlN) to about 1 over (Nb₂O₅), so whether a level near an edge is in a real film's gap isn't settled.", "check_against_measurements": "In HSE06, eleven vertical levels in amorphous oxides were 0.9 eV from measured absorption, photoemission and detrapping energies (root mean square), which misses our bar of 0.6, though an absorption also has the attraction that these leave out. The error in a change was 1.2 eV, against 2.1 for predicting none. HSE06's thermodynamic levels in two silicate glasses failed against redox potentials in melts: under 80% of pairs were in order, and changes were worse than predicting none. A melt compensates each charge and these cells don't, and the errors follow the defect's charge, by about 1 eV for each unit.", "definitions": "A level is the Fermi level at which two relaxed charges are equal in energy, whatever barrier lies between them. A vertical level keeps the atoms of its first charge, and has no attraction between electron and hole. Each method's edges are its own highest filled and lowest empty levels of the same cell with nothing added. They can be tail states, and they and the film's own traps can lie on the miscoordinated atoms that a fast quench leaves. U is the level at which a charge gains an electron less that at which it loses one. It is given only at sites where every carrier is on or beside the defect, so its mean needn't be the difference of the mean levels. A carrier counts as spread if under about half of it lies in a sphere of 15 atoms' volume. So small a cell can't hold a shallow, hydrogen-like state. A state with no unpaired electron is spin-restricted. Each method has its own state of each charge, which is the lowest that it found, except that one with a spread carrier has to be 0.7 eV lower to count, and one with a carrier trapped elsewhere 0.5 eV. Charges that weren't tried can be lower, as the film itself can trap further carriers. A bond is any contact within 0.45 Å of the covalent radii's sum that no third atom bridges at over 80°. Formation energies have the Fermi level at the method's own valence edge, and exchange atoms with H₂ molecules. They leave out what the glass itself gained, where undoing the defect shows a gain. An atom's spin or share is that in its Voronoi cell.", "charges_tried": ["+1", "0", "−1"], "site": "2 of 12", "place_angstrom": [10.06, 7.27, 10.86], "the_host_cells_atoms_by_number_of_bonds_in_r2scan": {"O": {"2": 3, "3": 43, "4": 26}, "Zr": {"5": 1, "6": 15, "7": 16, "8": 4}}, "structure_before_relaxing_made_from_the_r2scan_host": {"lattice_angstrom": [[10.861, 0.151, -0.11], [0.15, 10.76, 0.045], [-0.113, 0.045, 11.464]], "positions_angstrom": {"O1": [0.73, 4.31, 7.29], "O2": [6.19, 6.11, 2.67], "O3": [8.78, 1.59, 7.95], "O4": [4.35, 8.71, 2.46], "O5": [4.2, 3.57, 3.59], "O6": [9.13, 3.8, 9.23], "O7": [7.6, 9.47, 9.8], "O8": [1.07, 7.69, 3.89], "O9": [5.86, 8.81, 6.15], "O10": [7.68, 1.45, 10.52], "O11": [7.83, 4.8, 4.19], "O12": [6.76, 4.52, 10.33], "O13": [4.13, 9.44, 11.27], "O14": [4.54, 1.29, 11.32], "O15": [1.92, 7.58, 10.97], "O16": [0.41, 2.26, 9.18], "O17": [2.06, 2.89, 0.31], "O18": [6.11, 3.83, 1.19], "O19": [1.89, 5.22, 5.14], "O20": [6.24, 3.5, 5.52], "O21": [0.19, 0.56, 0.43], "O22": [4.6, 7.07, 7.99], "O23": [7.41, 7.14, 4.8], "O24": [0.77, 10.2, 3.79], "O25": [3.66, 10.44, 4.67], "O26": [0.07, 10.2, 6.84], "O27": [3.08, 10.4, 7.68], "O28": [3.69, 4.33, 6.91], "O29": [3.76, 1.9, 5.94], "O30": [10.2, -0.07, 9.42], "O31": [2.92, 2.02, 8.66], "O32": [1.68, 2.32, 4.25], "O33": [6.6, 6.89, 9.81], "O34": [0.8, 1.76, 6.66], "O35": [5.22, 6.02, 5.3], "O36": [10.17, 5.62, 4.28], "O37": [10.24, 1.79, 2.98], "O38": [8.07, 9.63, 7.39], "O39": [2.84, 6.3, 2.16], "O40": [9.06, 10.29, 1.9], "O41": [8.75, 6.04, 10.92], "O42": [6.71, 9.46, 3.83], "O43": [2.85, 5.44, 9.22], "O44": [2.15, 10.86, 10.16], "O45": [7.63, 2.49, 3.04], "O46": [9.8, 7.99, 6.16], "O47": [0.65, 5.04, 10.47], "O48": [8.58, 4.92, 1.79], "O49": [0.96, 8.74, 9.03], "O50": [7.55, 6.92, 7.42], "O51": [1.6, 6.89, 7.17], "O52": [6.26, 4.65, 7.89], "O53": [5.37, 1.07, 2.92], "O54": [9.03, 4.99, 6.86], "O55": [10.57, 6.73, 1.85], "O56": [10.1, 6.87, 8.51], "O57": [10.09, 3.06, 0.39], "O58": [6.09, 0.96, 6.67], "O59": [9.24, 8.35, 3.64], "O60": [0.41, 4.04, 2.4], "O61": [6.71, 10.44, 1.16], "O62": [7.72, 7.58, 1.28], "O63": [10.16, 8.82, 0.2], "O64": [8.83, 10.87, 4.72], "O65": [4.8, 6.33, 11.43], "O66": [9.67, 2.81, 5.3], "O67": [4.3, 3.73, 10.22], "O68": [3.55, 7.81, 4.91], "O69": [1.77, 8.99, 1.58], "O70": [2.76, 0.76, 2.15], "O71": [5.67, 1.89, 8.96], "O72": [5.43, 10.08, 8.53], "Zr73": [6.92, 5.76, 0.53], "Zr74": [5.48, 7.71, 4.08], "Zr75": [2.1, 3.29, 6.04], "Zr76": [3.45, 6.35, 6.39], "Zr77": [9.7, 1.86, 10.3], "Zr78": [2.2, 3.52, 9.95], "Zr79": [5.98, 2.73, 10.94], "Zr80": [10.01, 8.99, 7.95], "Zr81": [4.66, 10.47, 6.44], "Zr82": [8.51, 6.56, 3.11], "Zr83": [-0.11, 6.03, 6.3], "Zr84": [7.44, 0.43, 2.96], "Zr85": [0.94, 1.93, 1.68], "Zr86": [8.24, 5.58, 8.99], "Zr87": [4.92, 5.52, 9.45], "Zr88": [8.14, 9.26, 0.3], "Zr89": [8.09, 9.03, 5.37], "Zr90": [9.41, 3.56, 3.41], "Zr91": [4.7, 10.61, 1.38], "Zr92": [6.38, 8.25, 8.31], "Zr93": [7.22, 0.53, 8.55], "Zr94": [1.25, 6.65, 9.27], "Zr95": [5.25, 2.88, 7.09], "Zr96": [7.05, 5.39, 6.02], "Zr97": [2.51, 9.1, 3.61], "Zr98": [10.63, 8.91, 2.32], "Zr99": [10.33, 5.08, 0.46], "Zr100": [10.6, 0.93, 4.9], "Zr101": [3.9, 0.38, 9.58], "Zr102": [9.94, 3.18, 7.4], "Zr103": [0.9, 9.53, 11.03], "Zr104": [3.56, 7.54, 0.77], "Zr105": [1.12, 0.43, 8.23], "Zr106": [6.09, 3.96, 3.24], "Zr107": [1.28, 5.77, 3.23], "Zr108": [3.61, 1.68, 3.81], "H109": [10.06, 7.27, 10.86]}}, "gap_in_hse06_ev": 5.35, "gap_in_r2scan_ev": 4.2, "levels": [{"charges": "+1/0", "above_valence_edge_in_hse06_ev": 4.49, "below_conduction_edge_in_hse06_ev": 0.86, "above_valence_edge_in_r2scan_ev": 3.65, "notes_on_hse06": ["Here a carrier lies mainly on the film's atoms beyond the defect's first neighbours at charge 0, in a trap that the film has anyway or that the defect made."]}, {"charges": "0/−1", "above_valence_edge_in_hse06_ev": 3.0, "below_conduction_edge_in_hse06_ev": 2.35, "above_valence_edge_in_r2scan_ev": 2.22, "notes_on_hse06": ["Here a carrier lies mainly on the film's atoms beyond the defect's first neighbours at charge 0, in a trap that the film has anyway or that the defect made."]}, {"charges": "+1/−1", "above_valence_edge_in_hse06_ev": 3.74, "below_conduction_edge_in_hse06_ev": 1.61, "above_valence_edge_in_r2scan_ev": 2.93}], "vertical_levels": [{"from_charge": "−1", "to_charge": "0", "above_valence_edge_in_hse06_ev": 0.4, "below_conduction_edge_in_hse06_ev": 4.95}], "states_in_hse06": [{"charge": "+1", "unpaired_electrons": 0, "carriers": "on or beside the defect", "lowest_of_the_charges_tried_at_fermi_levels": "below 3.74 eV", "formation_energy_in_hse06_ev": -3.18, "formation_energy_in_r2scan_ev": -2.38, "correction_included_in_hse06_ev": 0.08, "bonds_of_the_added_H": "O at 0.97 Å", "other_minima": [{"uncorrected_energy_over_this_in_hse06_ev": 0.05, "unpaired_electrons": 0}], "unpaired_electrons_tried_in_either_method": [0], "starts": {"HSE06": 2, "r²SCAN": 17}, "largest_force_ev_per_angstrom": 0.033, "relaxed_positions_of_atoms_that_moved_over_0.15_angstrom": {"O41": [8.89, 6.19, 10.89], "Zr99": [10.41, 4.95, 0.52], "H109": [9.23, 7.09, 11.03]}}, {"charge": "0", "unpaired_electrons": 1, "carriers": "some trapped elsewhere in the film", "formation_energy_in_hse06_ev": 1.31, "formation_energy_in_r2scan_ev": 1.27, "bonds_of_the_added_H": "O at 0.97 Å", "atoms_with_most_spin": [{"atom": "Zr101", "spin": 0.31, "from_the_added_atom_angstrom": 6.5, "bonds": "O at 2.05, O at 2.08, O at 2.08, O at 2.15, O at 2.19, O at 2.25 Å"}, {"atom": "Zr81", "spin": 0.27, "from_the_added_atom_angstrom": 8.0, "bonds": "O at 2.03, O at 2.05, O at 2.08, O at 2.14, O at 2.27, O at 2.34 Å"}], "other_minima": [{"uncorrected_energy_over_this_in_hse06_ev": 0.17, "unpaired_electrons": 1}, {"uncorrected_energy_over_this_in_hse06_ev": 0.79, "unpaired_electrons": 1, "carriers": "on or beside the defect"}], "unpaired_electrons_tried_in_either_method": [1], "starts": {"HSE06": 3, "r²SCAN": 25}, "largest_force_ev_per_angstrom": 0.016, "relaxed_positions_of_atoms_that_moved_over_0.15_angstrom": {"O5": [4.35, 3.52, 3.48], "O7": [7.9, 9.39, 9.69], "O13": [3.54, 9.4, 11.47], "O14": [4.63, 1.17, 11.19], "O15": [1.82, 7.47, 11.1], "O26": [-0.07, 10.19, 6.91], "O31": [2.86, 2.32, 8.36], "O32": [1.82, 2.51, 4.29], "O39": [2.82, 6.17, 2.24], "O44": [2.22, 11.09, 10.04], "O56": [10.06, 6.96, 8.67], "O61": [6.59, 10.21, 1.1], "O63": [10.29, 8.76, 0.15], "O69": [1.74, 8.93, 1.73], "O71": [5.75, 2.02, 8.9], "Zr80": [9.89, 9.01, 8.15], "Zr101": [3.91, 0.74, 9.21], "Zr103": [1.31, 9.63, 11.06], "Zr104": [3.49, 7.42, 0.89], "H109": [10.26, 7.84, 11.58]}}, {"charge": "−1", "unpaired_electrons": 0, "lowest_of_the_charges_tried_at_fermi_levels": "above 3.74 eV", "formation_energy_in_hse06_ev": 4.3, "formation_energy_in_r2scan_ev": 3.49, "correction_included_in_hse06_ev": 0.04, "bonds_of_the_added_H": "Zr at 2.03, Zr at 2.15, Zr at 2.27 Å", "unpaired_electrons_tried_in_either_method": [0], "starts": {"HSE06": 1, "r²SCAN": 17}, "largest_force_ev_per_angstrom": 0.007, "relaxed_positions_of_atoms_that_moved_over_0.15_angstrom": {"O7": [7.34, 9.75, 9.95], "O10": [7.69, 1.59, 10.5], "O32": [1.76, 2.45, 4.16], "O56": [10.26, 6.7, 8.38], "Zr86": [8.35, 5.73, 8.98], "Zr92": [6.54, 8.31, 8.4], "H109": [8.53, 7.99, 9.14]}}]}